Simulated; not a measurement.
{"formula": "AlH3", "space_group": "R-3c", "property": "the cohesive energy", "method": {"name": "diffusion Monte Carlo on cohesion, starting from the crystal as relaxed in r²SCAN", "program": "QMCPACK 4.4.0; Quantum ESPRESSO 7.5", "as_run": ["QMCPACK calculated the energy by diffusion Monte Carlo, with the nodes of LDA's orbitals, for the structure that r²SCAN relaxed, and moved no atom."], "by_quantity": ["cohesive energy: diffusion Monte Carlo"], "in_general": "Fixed-node diffusion Monte Carlo on LDA's orbitals with ccECP pseudopotentials, extrapolated from two supercells and two time steps, without vibrations or spin–orbit coupling. In our tests this set-up missed twelve simple crystals' measurements without zero-point energy (Goldzak et al., 2022) by 0.05 eV per atom on average and 0.12 at most. r²SCAN's average was 0.06. This set-up missed some compounds of Ti or later groups' metals by up to 0.8. Quantum ESPRESSO gives the crystal's orbitals and size corrections, and QMCPACK its energy. The free atoms are QMCPACK's on PySCF's orbitals, or PySCF's alone for H, Li, Be, Na and Mg. Our own scripts extrapolate the energies.", "caveats": ["The error is that of the walks' statistics and of the extrapolation from two supercells to an endless crystal, with an allowance for the fixed nodes and the pseudopotentials. That allowance, 0.06 eV per atom, mostly cancels between two forms of one formula. But a run scatters by about 0.02, or about its statistical error where that is larger, and such scatter doesn't cancel."]}, "notes": ["QMCPACK calculated the energy by diffusion Monte Carlo, with the nodes of LDA's orbitals, for the structure that r²SCAN relaxed, and moved no atom.", "The error is that of the walks' statistics and of the extrapolation from two supercells to an endless crystal, with an allowance for the fixed nodes and the pseudopotentials. That allowance, 0.06 eV per atom, mostly cancels between two forms of one formula. But a run scatters by about 0.02, or about its statistical error where that is larger, and such scatter doesn't cancel. The statistical error is a chosen aim, which longer walks would lower."], "values": {"cohesive_energy_by_diffusion_Monte_Carlo_in_eV_per_atom": 2.73, "correction_by_diffusion_Monte_Carlo_to_the_cohesive_energy_in_eV_per_atom": 0.01}, "structure": {"cell": {"a": 4.434, "c": 11.761}, "sites": [["Al", "6b", 0, 0, 0], ["H", "18e", 0.3728, 0, 0.25]], "relaxed_in": "r²SCAN", "starting_structure": "a calculated one from the Materials Project"}, "notes_on_the_results": {"notes": ["Cohesive energy by diffusion Monte Carlo: 2.73 ± 0.07 eV per atom, from free atoms with the same pseudopotentials, without zero-point motion.", "r²SCAN itself gives 2.72 eV per atom, so the correction by diffusion Monte Carlo is 0.01 ± 0.07.", "The walks were in supercells of 32 and 152 atoms at a time step of 0.025 Ha⁻¹, and in the smaller at 0.05 too. Their cohesive energies were first corrected in LDA, by −0.017 and +0.001 eV per atom for their k-points, and by −0.166 and −0.035 for their size, after Kwee, Zhang and Krakauer (2008). The extrapolation to an endless crystal then changes the larger's by +0.010, and that to no time step by −0.005. The walks' statistics alone give an error of 0.007."], "on_the_method": {"uncertainty_of_the_calculation": {"cohesive energy": "0.07 eV per atom"}}}, "run_times": {"this_calculation": ["Quantum ESPRESSO, LDA ground states without and with the KZK finite-size correction (8 atoms, 6×6×6 k-mesh, 180 Ry cutoff): 12 s on 16 vCPUs (Intel Xeon)."]}}